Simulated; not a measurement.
{"material": "amorphous AlN", "defect": "Hf in place of Al", "method": "These results are calculated by density functional theory, in the hybrid HSE06 unless a key names another functional. The film is modelled by 6 periodic cells, with no surface, which were chosen from 12 for a low energy and a wide gap. First the learned potential PET-MAD-S 1.6 quenched them from the melt at about 100 K/ps, with springs to keep hot anions from pairing. r²SCAN then aged each by keeping whichever of over 100 local disturbances lowered it, and r²SCAN+rVV10 relaxed it to zero stress. Plain r²SCAN then relaxed its atoms once more. Each site is a random Al atom of a cell. The film only relaxes about the defect, and isn't melted or annealed with it, so an impurity that was there during growth may be bonded otherwise. Our plane-wave PAW DFT code relaxed each charge at fixed volume and spin, first in r²SCAN (500 eV) from distorted starts and from the neighbouring charges' structures, and then in HSE06 (450 eV) from the best of those, at the k-point (¼, ¼, ¼), with Γ too for the band edges. Spin–orbit coupling and zero-point motion are left out. Charged cells have Kumagai and Oba's correction, and vertical levels that of Gake et al., both in our own code, with the film's dielectric constants from perturbation theory in r²SCAN, at Γ in one to three of its cells.", "known_error": "In our tests, mostly on vacancies, H and main-group guests in oxides and nitrides, a site's thermodynamic level in HSE06 moved by 0.05 eV in VASP at the same structures (root mean square), by 0.2 in a cell four times as large, and by 0.2 with 60% more starts, which moved a mean of six sites by 0.1. Most hardly moved, and a few by 1 eV or more. Those starts moved HSE06's vertical levels by 0.4 eV, and formation energies in both HSE06 and r²SCAN by 0.2, apart from two sites in Si₃N₄. Where we compared them, HSE06's gaps of such cells lay from about 1.5 eV under measured ones (SiO₂ and AlN) to about 1 over (Nb₂O₅), so whether a level near an edge is in a real film's gap isn't settled.", "check_against_measurements": "We found no measured level of an identified defect in an amorphous nitride. In HSE06, eleven vertical levels in amorphous oxides were 0.9 eV from measured absorption, photoemission and detrapping energies (root mean square), which misses our bar of 0.6, though an absorption also has the attraction that these leave out. The error in a change was 1.2 eV, against 2.1 for predicting none. HSE06's thermodynamic levels in two silicate glasses failed against redox potentials in melts: under 80% of pairs were in order, and changes were worse than predicting none. A melt compensates each charge and these cells don't, and the errors follow the defect's charge, by about 1 eV for each unit.", "definitions": "A level is the Fermi level at which two relaxed charges are equal in energy, whatever barrier lies between them. A vertical level keeps the atoms of its first charge, and has no attraction between electron and hole. Each method's edges are its own highest filled and lowest empty levels of the same cell with nothing added. They can be tail states, and they and the film's own traps can lie on the miscoordinated atoms that a fast quench leaves. U is the level at which a charge gains an electron less that at which it loses one. It is given only at sites where every carrier is on or beside the defect, and the spin on the Hf changes in both steps with no bond between anions made or broken, so its mean needn't be the difference of the mean levels. A carrier counts as spread if under about half of it lies in a sphere of 15 atoms' volume. So small a cell can't hold a shallow, hydrogen-like state. A state with no unpaired electron is spin-restricted. Each method has its own state of each charge, which is the lowest that it found, except that one with a spread carrier has to be 0.7 eV lower to count, and one with a carrier trapped elsewhere 0.5 eV. Charges that weren't tried can be lower, as the film itself can trap further carriers. A bond is any contact within 0.45 Å of the covalent radii's sum that no third atom bridges at over 80°. Formation energies have the Fermi level at the method's own valence edge, and exchange atoms with hcp Hf and fcc Al. They leave out what the glass itself gained, where undoing the defect shows a gain. If the Hf held all the change, its formal valence would be the charge plus 3. An atom's spin or share is that in its Voronoi cell.", "charges_tried": ["+1", "0", "−1"], "site": "4 of 6", "place_angstrom": [6.55, 5.11, 10.47], "bonds_of_the_Al_that_was_there_in_r2scan": "N at 1.94, N at 1.97, N at 2.01, N at 2.02, N at 2.16 Å", "the_host_cells_atoms_by_number_of_bonds_in_r2scan": {"Al": {"3": 1, "4": 46, "5": 7}, "N": {"3": 2, "4": 48, "5": 4}}, "structure_before_relaxing_made_from_the_r2scan_host": {"lattice_angstrom": [[10.64, 0.032, 0.076], [0.032, 10.43, -0.013], [0.077, -0.012, 10.576]], "positions_angstrom": {"Al1": [0.08, 3.07, 1.51], "Al2": [3.07, 3.38, 2.06], "Al3": [7.61, 7.32, 9.14], "Al4": [1.9, 0.42, 2.37], "Al5": [6.91, 9.7, 7.5], "Al6": [1.07, 4.01, 9.24], "Al7": [3.05, 5.89, 10.3], "Al8": [10.5, 1.34, 9.67], "Al9": [6.31, 9.8, 10.33], "Al10": [8.02, 2.43, 0.24], "Al11": [1.27, 5.25, 1.97], "Al12": [1.9, 6.52, 4.48], "Al13": [4.07, 3.33, 9.37], "Al14": [9.0, 4.56, 8.73], "Al15": [5.57, 10.04, 2.49], "Al16": [0.2, 6.33, 6.88], "Al17": [3.34, 9.03, 0.44], "Al18": [6.84, 1.03, 5.59], "Al19": [6.19, 1.98, 8.67], "Al20": [9.83, 1.32, 5.18], "Al21": [0.32, 9.42, 4.92], "Al22": [7.14, 7.57, 1.67], "Al23": [8.48, 9.58, 3.5], "Al24": [8.55, 4.41, 5.58], "Al25": [6.03, 8.56, 4.52], "Al26": [3.07, 5.5, 7.19], "Al27": [9.64, 6.77, 3.81], "Al28": [3.93, 2.73, 6.53], "Al29": [3.9, 0.07, 8.43], "Al30": [5.58, 2.26, 0.91], "Al31": [10.1, 0.77, 2.19], "Al32": [7.27, 4.97, 2.44], "Al33": [9.98, 9.31, 7.76], "Al34": [0.58, 8.18, 1.86], "Al35": [7.62, 2.28, 3.06], "Al36": [5.61, 3.94, 4.78], "Al37": [4.65, 7.67, 8.6], "Al38": [6.13, 4.9, 7.8], "Al39": [1.31, 8.48, 9.44], "Al40": [1.56, 1.09, 7.09], "Al41": [4.76, 6.52, 5.56], "Al42": [9.36, 9.02, 0.22], "Al43": [3.12, 8.49, 3.56], "Al44": [0.72, 3.85, 6.39], "Al45": [4.42, 5.67, 2.53], "Al46": [8.21, 7.48, 5.93], "Al47": [4.45, 10.44, 5.56], "Al48": [2.36, 1.4, 10.29], "Al49": [4.65, 2.03, 3.53], "Al50": [9.65, 6.08, 0.57], "Al51": [1.67, 2.32, 4.13], "Al52": [2.36, 8.47, 6.65], "Al53": [8.63, 2.49, 7.47], "N54": [3.01, 5.25, 1.38], "N55": [9.71, 9.47, 2.03], "N56": [10.6, 0.18, 6.51], "N57": [4.95, 9.48, 0.95], "N58": [7.79, 4.22, 7.28], "N59": [4.72, 4.62, 6.38], "N60": [1.64, 5.47, 5.97], "N61": [10.68, 4.83, 8.02], "N62": [0.83, 1.36, 0.94], "N63": [3.75, 7.24, 6.98], "N64": [3.74, 6.7, 3.94], "N65": [1.8, 8.37, 4.89], "N66": [5.96, 6.11, 1.59], "N67": [8.29, 8.37, 7.62], "N68": [3.0, 1.65, 3.05], "N69": [4.53, 3.91, 3.27], "N70": [0.29, 4.58, 0.42], "N71": [9.78, 2.97, 5.95], "N72": [6.18, 9.81, 5.86], "N73": [5.14, 1.95, 5.31], "N74": [9.07, 2.22, 1.83], "N75": [2.22, 9.07, 2.0], "N76": [7.67, 8.48, 10.61], "N77": [9.43, 6.05, 5.59], "N78": [1.22, 3.64, 2.88], "N79": [6.49, 6.97, 5.33], "N80": [6.93, 3.66, 1.12], "N81": [2.08, 2.57, 5.98], "N82": [2.85, 4.7, 8.9], "N83": [5.98, 6.44, 8.87], "N84": [4.34, 1.9, 8.16], "N85": [7.38, 3.95, 4.11], "N86": [0.79, 7.99, 7.64], "N87": [1.35, 2.11, 8.81], "N88": [9.18, 2.68, 9.31], "N89": [6.01, 1.41, 2.54], "N90": [8.37, 5.76, 9.91], "N91": [7.35, 1.2, 7.38], "N92": [10.2, 10.01, 9.45], "N93": [0.72, 6.65, 3.0], "N94": [8.64, 6.3, 2.25], "N95": [5.84, 3.79, 9.25], "N96": [2.64, 10.11, 9.72], "N97": [5.47, 9.42, 8.65], "N98": [0.48, 0.73, 3.77], "N99": [3.13, 7.59, 9.82], "N100": [10.71, 7.64, 0.24], "N101": [6.7, 1.21, 10.29], "N102": [3.04, 10.24, 6.79], "N103": [3.68, 2.52, 0.43], "N104": [9.35, 8.5, 4.69], "N105": [8.22, 0.94, 4.32], "N106": [6.93, 8.87, 2.96], "N107": [4.47, 9.58, 3.95], "Hf108": [6.55, 5.11, 10.47]}}, "gap_in_hse06_ev": 3.6, "gap_in_r2scan_ev": 2.86, "levels": [{"charges": "+1/0", "above_valence_edge_in_hse06_ev": 2.55, "below_conduction_edge_in_hse06_ev": 1.05, "above_valence_edge_in_r2scan_ev": 1.91}, {"charges": "0/−1", "above_valence_edge_in_hse06_ev": 3.11, "below_conduction_edge_in_hse06_ev": 0.5, "above_valence_edge_in_r2scan_ev": 2.59}], "vertical_levels": [{"from_charge": "0", "to_charge": "+1", "above_valence_edge_in_hse06_ev": 1.25, "below_conduction_edge_in_hse06_ev": 2.36}, {"from_charge": "0", "to_charge": "−1", "above_valence_edge_in_hse06_ev": 3.99, "below_conduction_edge_in_hse06_ev": -0.38, "notes_on_hse06": ["Here it lies within the conduction band."]}, {"from_charge": "−1", "to_charge": "0", "above_valence_edge_in_hse06_ev": 2.16, "below_conduction_edge_in_hse06_ev": 1.45}], "u_by_charge_in_hse06_ev": {"0": 0.55}, "states_in_hse06": [{"charge": "+1", "unpaired_electrons": 0, "lowest_of_the_charges_tried_at_fermi_levels": "below 2.55 eV", "formation_energy_in_r2scan_ev": -2.29, "correction_included_in_hse06_ev": 0.49, "bonds_of_the_added_Hf": "N at 2.02, N at 2.09, N at 2.13, N at 2.15, N at 2.29 Å", "unpaired_electrons_tried_in_either_method": [0], "starts": {"HSE06": 1, "r²SCAN": 9}, "largest_force_ev_per_angstrom": 0.016, "relaxed_positions_of_atoms_that_moved_over_0.15_angstrom": {"Al22": [7.26, 7.59, 1.76], "Al30": [5.17, 1.44, 0.83], "Al32": [7.34, 5.06, 2.61], "N57": [4.88, 9.94, 0.9], "N66": [5.97, 6.21, 1.8], "N80": [7.15, 3.77, 1.27], "N99": [3.27, 7.58, 9.89]}}, {"charge": "0", "unpaired_electrons": 1, "carriers": "on or beside the defect", "lowest_of_the_charges_tried_at_fermi_levels": "above 2.55 eV and below 3.11 eV", "formation_energy_in_r2scan_ev": -0.38, "bonds_of_the_added_Hf": "N at 2.05, N at 2.09, N at 2.17, N at 2.22, N at 2.32, Al at 3.06 Å", "atoms_with_most_spin": [{"atom": "Al7", "spin": 0.34, "from_the_added_atom_angstrom": 3.1, "bonds": "N at 1.81, N at 1.82, N at 1.92, Hf at 3.06 Å"}, {"atom": "Hf108", "spin": 0.27}], "unpaired_electrons_tried_in_either_method": [1], "starts": {"HSE06": 1, "r²SCAN": 13}, "largest_force_ev_per_angstrom": 0.025, "relaxed_positions_of_atoms_that_moved_over_0.15_angstrom": {"Al7": [3.43, 5.8, 10.35], "Al30": [5.16, 1.44, 0.83], "Al32": [7.33, 5.06, 2.59], "Al35": [7.58, 2.37, 2.93], "Al39": [1.45, 8.31, 9.45], "N57": [4.88, 9.93, 0.9], "N66": [5.97, 6.22, 1.86], "N80": [7.09, 3.76, 1.27], "N83": [6.06, 6.48, 8.7], "N92": [9.99, 10.11, 9.45], "N99": [3.26, 7.55, 9.9], "Hf108": [6.42, 5.16, 10.57]}}, {"charge": "−1", "unpaired_electrons": 0, "carriers": "on or beside the defect", "lowest_of_the_charges_tried_at_fermi_levels": "above 3.11 eV", "formation_energy_in_r2scan_ev": 2.22, "correction_included_in_hse06_ev": -0.13, "bonds_of_the_added_Hf": "N at 2.08, N at 2.09, N at 2.21, N at 2.30, N at 2.34, Al at 2.85 Å", "other_minima": [{"uncorrected_energy_over_this_in_hse06_ev": 0.8, "unpaired_electrons": 2, "carriers": "some trapped elsewhere in the film"}], "unpaired_electrons_tried_in_either_method": [0, 2], "starts": {"HSE06": 2, "r²SCAN": 18}, "largest_force_ev_per_angstrom": 0.021, "relaxed_positions_of_atoms_that_moved_over_0.15_angstrom": {"Al7": [3.58, 5.74, 10.4], "Al13": [4.18, 3.4, 9.45], "Al30": [5.16, 1.44, 0.84], "Al32": [7.32, 5.06, 2.57], "Al35": [7.57, 2.38, 2.9], "Al39": [1.48, 8.25, 9.45], "N57": [4.88, 9.93, 0.9], "N66": [5.97, 6.22, 1.88], "N80": [7.06, 3.74, 1.29], "N83": [6.1, 6.49, 8.65], "N92": [9.96, 10.12, 9.44], "N95": [6.01, 3.67, 9.11], "N99": [3.27, 7.52, 9.92], "Hf108": [6.36, 5.14, 10.55]}}]}